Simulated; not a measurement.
{"property": "core-level binding energies and their shifts (XPS)", "surface": "hydroxylated α-Al₂O₃(0001), with 15.3 bridging OH per nm²", "species": "SiMe3(NC4H8) (trimethyl(pyrrolidino)silane), adsorbed whole. No atom of it is within bonding distance of the surface. It accepts 1 hydrogen bond.", "structure_from": "r²SCAN+rVV10 in our DFT code relaxed it, after a search with a learned potential. It's the lowest structure found in which the adsorbate stays whole, and its reactions, which may lead lower, weren't searched for. In that functional it lies at -0.89 eV from the clean slab and the free adsorbate.", "series": ["Core levels after adsorption of trimethylsilyl compounds, Me3SiX, on hydroxylated α-Al₂O₃(0001), with 15.3 bridging OH per nm², changing the group X", "Core levels after adsorption of SiMe3(NC4H8) on hydroxylated crystalline oxides, changing the oxide", "Core levels after adsorption of SiMe3(NC4H8) on the metals, nitrides and oxides that meet in selective deposition, changing the surface"], "slab": "The slab was cut from the bulk crystal, with 4 Al–O₃–Al layers, of which the lowest is held. Each outer Al was replaced by three H. Its back is bare and relaxed. Here its cell has 49 Al, 84 O, 38 H, Si, 7 C and N in all, on 1.37 nm², which makes 0.73 of the added species per nm².", "definition": "A binding energy is the energy that takes one electron out of that atom's core shell, with the other electrons relaxed and the nuclei held, as in the main line of an X-ray photoelectron spectrum (XPS). It counts from the clean face's vacuum level, with the substrate's own lines held where they are on the clean face, as spectra are aligned in practice. A measured spectrum counts from the sample's Fermi level, and so lies several eV lower, so it's the distances between the lines here, the substrate's included, that compare with one. A shift is this line less the other, so that a positive one is a higher binding energy. Its initial-state part is the change in the depth of the shell's Kohn–Sham level without a hole, and its final-state part is the rest, which is negative where the hole is better screened. Satellites, multiplets and vibrations are left out.", "method": "Plane-wave PAW DFT in VASP 6.6.1, in r²SCAN, HSE06 and PBEsol, all on that one structure, with a cutoff of 450 eV, real-space projectors, Gaussian smearing of 0.05 eV, the Γ point, and the Coulomb kernel cut off across the vacuum. The PAW files are Al_GW, O, H, Si_GW, C and N_GW. Each energy is the difference of two self-consistent total energies, with and without the hole (ΔSCF). The hole is spherical and has no spin, and the rest of the core is frozen. The runs have no spin. The electron leaves the slab. Our own classical correction turns the thin slab, with a hole in every cell, into a thick solid with one hole. It treats the hole as a charge in a layered dielectric (after Komsa and Pasquarello, Phys. Rev. Lett. 110, 095505, 2013), whose permittivity is the slab's own answer to a field in r²SCAN. With a hole the bands' fillings are held, with few or no empty bands, so VASP's warnings of too few bands and of their order are expected. The energy is minimised until a step gains under 3 meV, or for at most 16 steps (twice, if those still gain over 30), in PBEsol from the ground state's orbitals, and then in each other functional from the last one's. That aims at the state which grows out of the ground state, though where the hole pulls an empty level down, electrons can drift into it. Charges are Bader's, from critic2, and count the hole's own. They're only a rough guide to a shift, since a hole makes its atom's basin swell, and the border between two atoms of one element moves easily. So a species' gain of Bader electrons overstates what the hole draws from the slab, most of all where its atom is bonded to the surface. A bond here is a distance within about 0.4 Å of the sum of two covalent radii.", "scale": "The calculation gives only differences, so each functional is made to match one measured line of each element, which no shift depends on: Si 2p3/2 at 107.1 eV in SiH4 gas (our estimate from the 107.3 eV that Ozaki et al., 2016 give for Si 2p, which we take for the doublet's centre); N 1s at 405.52 eV in NH3 gas (as given by Jana and Herbert, 2023); C 1s at 290.84 eV in CH4 gas (as given by Wang and Chong, 2025); Al 2p3/2 at 72.7 eV from the Fermi level in aluminium (as given by Preobrajenski et al., 2021), with HSE06 made to match r²SCAN on AlCl3 gas instead; O 1s at 539.9 eV in H2O gas (as given by Ozaki et al., 2016). ", "known_errors": "Our lab check was on OH, water and small molecules on oxides, half of them on TiO₂. r²SCAN missed 14 measured shifts between two lines of one element in one sample by 0.30 eV on average, or 11% of their mean size (HSE06 by 0.31 eV and PBEsol by 0.29 eV), and by 1.1 at most, and had the right sign in 14 of the 14 of 0.2 eV or more. It missed 4 distances between lines of unlike elements by 0.34 eV on average, or 0.16% (HSE06 by 0.26 eV and PBEsol by 0.53 eV), and by 0.5 at most. That met our own marks. It had no case like this one, with such a species on this sort of substrate, so these values' errors may be larger. The scale of Al is set in a metallic crystal, and carries over to other materials less well. On such scales r²SCAN's binding energies of gases were off from measurements by -0.1 to +0.1 eV for Sn, -1.2 to -0.3 eV for Ti, -1.1 to -0.3 eV for Cr, +0.3 to +0.4 eV for Fe and +0.2 to +0.9 eV for Co (at most 0.3%), and no other element was tested. A distance between such a line and another element's has that error too, and shifts between like compounds should be surer. On the molecules by which we chose the PAW files, r²SCAN's shifts differed on average from those of all-electron PySCF, whose whole core relaxes, by 0.18 eV for Si (7%; 6 molecules; 0.11 eV in the final-state part alone), 0.04 eV for N (1%; 8 molecules; 0.02 eV in the final-state part alone), 0.05 eV for C (1%; 10 molecules; 0.03 eV in the final-state part alone), 0.15 eV for Al (6%; 6 molecules; 0.09 eV in the final-state part alone) and 0.03 eV for O (2%; 8 molecules; 0.05 eV in the final-state part alone). In tests on a few insulators and semiconductors, a line moved by 0.03 eV on average and 0.16 at most with the holes twice as far apart, at the same coverage (21 holes, in PBEsol); by 0.03 eV on average and 0.10 at most with a thicker slab (9 holes, in PBEsol); by 0.01 eV on average and 0.08 at most with a finer k-mesh (15 holes, in PBEsol); by 0.03 eV on average and 0.13 at most with a cutoff of 600 eV and exact projectors (9 holes, in r²SCAN). Between our thin slabs of one compound, the distance of the substrate's own lines from each other varies by up to about 0.4 eV (0.7 in SrTiO₃). No shift of a surface species from a free molecule was checked against measurements, and such a one also has the error of the face's vacuum level. The lines are for this coverage, and include the field of the species in the other cells. In three PBEsol tests outside metals, a quarter of the coverage moved a line by 0.14 to 0.37 eV, or 14 to 27% of the species' change to the vacuum level. A line also depends on its structure: bonds 0.02 Å shorter moved one molecule's Hf 4f by 0.22 eV.", "substrate": {"about": "Its own lines are of a hole on one atom near the clean slab's middle, which is only 4 Å under its outermost atoms, moved by their initial-state shifts to the mean of that element's atoms there.", "binding_energy_eV": {"Al 2p3/2": {"r²SCAN": 77.52, "HSE06": 77.42, "PBEsol": 77.28}, "O 1s": {"r²SCAN": 534.24, "HSE06": 534.16, "PBEsol": 534.34}}, "standard_deviation_of_those_atoms'_levels_in_r²SCAN_eV": {"Al": 0.13, "O": 0.04}, "electronic_permittivity_in_the_slab's_middle_in_r²SCAN": 3.2, "change_of_the_vacuum_level_from_the_clean_face's_in_r²SCAN_eV": -0.07}, "lines": [{"line": "Si 2p3/2", "atom": "Si1", "which_is": "Si in SiMe3(NC4H8) (which has no bond to the surface), bonded to N and 3 C", "atoms_like_it_with_itself": 1, "bond_lengths_ang": {"N": [1.75], "C": [1.86, 1.87, 1.88]}, "height_over_the_clean_face's_outermost_heavy_atom_ang": 3.7, "binding_energy_eV": {"r²SCAN": 105.08, "HSE06": 105.1, "PBEsol": 105.06}, "shifts": [{"from": "free SiMe3(NC4H8)'s Si bonded to N and 3 C", "eV": {"r²SCAN": -0.62, "HSE06": -0.62, "PBEsol": -0.65}, "initial-state_part_in_r²SCAN_eV": 0.12, "final-state_part_in_r²SCAN_eV": -0.74}], "in_r²SCAN": {"bader_charge_without_and_with_the_hole_e": [2.87, 2.13], "species'_gain_of_bader_electrons_with_the_hole": 0.06, "correction_for_the_hole's_images_already_included_eV": 2.72}}, {"line": "N 1s", "atom": "N2", "which_is": "N in SiMe3(NC4H8) (which has no bond to the surface), bonded to 2 C and Si", "atoms_like_it_with_itself": 1, "bond_lengths_ang": {"C": [1.48, 1.49], "Si": [1.75]}, "hydrogen_bonds": ["accepted from O, 2.07 Å from the H"], "height_over_the_clean_face's_outermost_heavy_atom_ang": 2.9, "binding_energy_eV": {"r²SCAN": 402.78, "HSE06": 402.83, "PBEsol": 402.93}, "shifts": [{"from": "free SiMe3(NC4H8)'s N bonded to 2 C and Si", "eV": {"r²SCAN": -0.55, "HSE06": -0.53, "PBEsol": -0.57}, "initial-state_part_in_r²SCAN_eV": 0.32, "final-state_part_in_r²SCAN_eV": -0.87}], "in_r²SCAN": {"bader_charge_without_and_with_the_hole_e": [-1.48, -1.3], "species'_gain_of_bader_electrons_with_the_hole": 0.08, "correction_for_the_hole's_images_already_included_eV": 2.66}}, {"line": "C 1s", "atom": "C3", "which_is": "C in SiMe3(NC4H8) (which has no bond to the surface), bonded to 2 H, N and C", "atoms_like_it_with_itself": 2, "bond_lengths_ang": {"H": [1.1, 1.1], "N": [1.49], "C": [1.53]}, "height_over_the_clean_face's_outermost_heavy_atom_ang": 3.1, "binding_energy_eV": {"r²SCAN": 290.13, "HSE06": 290.17, "PBEsol": 290.13}, "shifts": [{"from": "free SiMe3(NC4H8)'s C bonded to 2 H, N and C", "eV": {"r²SCAN": -0.88, "HSE06": -0.88, "PBEsol": -0.92}, "initial-state_part_in_r²SCAN_eV": -0.02, "final-state_part_in_r²SCAN_eV": -0.86}], "in_r²SCAN": {"bader_charge_without_and_with_the_hole_e": [0.34, -0.77], "species'_gain_of_bader_electrons_with_the_hole": 0.06, "range_of_the_like_atoms'_initial-state_shifts_from_this_one_eV": [0.0, 0.08], "correction_for_the_hole's_images_already_included_eV": 2.66}}, {"line": "C 1s", "atom": "C4", "which_is": "C in SiMe3(NC4H8) (which has no bond to the surface), bonded to 3 H and Si", "atoms_like_it_with_itself": 3, "bond_lengths_ang": {"H": [1.09, 1.09, 1.09], "Si": [1.87]}, "height_over_the_clean_face's_outermost_heavy_atom_ang": 3.2, "binding_energy_eV": {"r²SCAN": 288.78, "HSE06": 288.8, "PBEsol": 288.8}, "shifts": [{"from": "free SiMe3(NC4H8)'s C bonded to 3 H and Si", "eV": {"r²SCAN": -0.79, "HSE06": -0.79, "PBEsol": -0.83}, "initial-state_part_in_r²SCAN_eV": 0.02, "final-state_part_in_r²SCAN_eV": -0.81}], "in_r²SCAN": {"bader_charge_without_and_with_the_hole_e": [-0.71, -1.42], "species'_gain_of_bader_electrons_with_the_hole": 0.06, "range_of_the_like_atoms'_initial-state_shifts_from_this_one_eV": [-0.07, 0.07], "correction_for_the_hole's_images_already_included_eV": 2.67}}, {"line": "C 1s", "atom": "C5", "which_is": "C in SiMe3(NC4H8) (which has no bond to the surface), bonded to 2 H and 2 C", "atoms_like_it_with_itself": 2, "bond_lengths_ang": {"H": [1.09, 1.09], "C": [1.52, 1.53]}, "height_over_the_clean_face's_outermost_heavy_atom_ang": 3.1, "binding_energy_eV": {"r²SCAN": 289.5, "HSE06": 289.52, "PBEsol": 289.53}, "shifts": [{"from": "free SiMe3(NC4H8)'s C bonded to 2 H and 2 C", "eV": {"r²SCAN": -0.91, "HSE06": -0.9, "PBEsol": -0.95}, "initial-state_part_in_r²SCAN_eV": -0.07, "final-state_part_in_r²SCAN_eV": -0.84}], "in_r²SCAN": {"bader_charge_without_and_with_the_hole_e": [0.02, -1.1], "species'_gain_of_bader_electrons_with_the_hole": 0.07, "range_of_the_like_atoms'_initial-state_shifts_from_this_one_eV": [0.0, 0.13], "correction_for_the_hole's_images_already_included_eV": 2.66}}], "agreement_of_the_functionals": {"shifts_whose_sign_they_agree_on": 5, "shifts_whose_sign_they_disagree_on": 0, "their_mean_span": "0.04 eV, or 5% of the shifts' mean size"}, "structure": {"about": "In Å, with z along the outward normal. The atoms with lines are numbered, and the rest of the species and the slab's nearest atoms follow.", "cell_ang": [[12.576, 0.0, 0.0], [-6.288, 10.891, 0.0], [0.0, 0.0, 23.0]], "atoms": ["Si1 0.00 0.00 0.00", "N2 1.20 -1.02 -0.76", "C3 1.07 -2.49 -0.59", "C4 0.35 1.76 -0.51", "C5 3.39 -1.96 -0.54", "H 0.35 1.84 -1.60", "H -0.41 2.44 -0.11", "H 1.32 2.11 -0.15", "C -1.70 -0.52 -0.56", "H -1.79 -0.40 -1.65", "H -1.93 -1.56 -0.30", "H -2.45 0.11 -0.08", "C 0.10 -0.15 1.87", "H -0.65 0.48 2.35", "H -0.08 -1.18 2.20", "H 1.07 0.16 2.26", "C 2.38 -2.95 0.05", "C 2.62 -0.65 -0.51", "H 4.33 -1.91 0.01", "H 3.59 -2.21 -1.58", "H 2.61 -3.99 -0.17", "H 2.34 -2.84 1.14", "H 0.93 -2.97 -1.56", "H 0.20 -2.74 0.03", "H 2.75 -0.15 0.46", "H 2.99 0.04 -1.28", "H 1.92 0.74 -2.85", "H 0.86 -1.16 -2.79", "H -0.07 3.57 -2.83", "H 0.40 -3.47 -3.67", "H 5.39 -2.75 -2.83", "H 2.96 -3.96 -2.88", "O -1.24 0.58 -3.69", "H -1.56 -2.37 -2.87", "H -0.48 1.19 -3.68", "H -3.65 0.41 -2.82", "O 3.26 -0.98 -3.69", "O 1.61 1.03 -3.71", "O -0.20 3.25 -3.72", "H 4.01 -0.36 -3.67", "O -1.96 -2.08 -3.69", "O 0.70 -1.41 -3.72", "O -0.34 -4.09 -3.68", "O 2.53 -3.64 -3.68", "O 5.19 -2.99 -3.74", "H 4.45 1.95 -2.82", "O -3.79 0.13 -3.73", "Al 3.65 -2.50 -4.58", "H -2.46 2.30 -2.87", "Al -0.83 -0.95 -4.58"]}, "run_times": ["the ground state of a slab in VASP, in PBEsol and then r²SCAN and then HSE06, with its answer to a field (180 atoms): 1,641 s on 16 vCPUs (AMD EPYC).", "a core hole of a slab in VASP, in PBEsol and then r²SCAN and then HSE06, 5 runs (180 atoms): 845 to 1,744 s each on 16 vCPUs (AMD EPYC, Intel Xeon)."]}